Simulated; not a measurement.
{"formula": "SrMgSbF", "space_group": "P4/nmm", "property": "spin–orbit splittings at the band edges", "method": {"name": "r²SCAN with spin–orbit coupling", "program": "dft", "known_error": "In our tests on 11 semiconductors with no atom heavier than tellurium, r²SCAN's split-off energies were typically 5% under the measured ones (in Carrier and Wei, arXiv:cond-mat/0403409), while its gaps are usually too narrow, and its spin splittings have had only one test against measurement (Sakano et al., arXiv:1205.3005)."}, "notes": ["The bands, and so the gap, were made self-consistent with spin–orbit coupling, with no atom moved.", "The crystal has an inversion, which with time reversal keeps every level twofold, so no band's spins are split.", "The remaining notes are on the crystal's structure and ground state.", "The gap in r²SCAN is typically 20 to 30% too narrow, by our tests.", "With spin–orbit coupling a gap in r²SCAN is usually too narrow, so it needn't be nearer the real one than the gap without."], "values": {"r²SCAN_gap_without_the_coupling_eV": 1.54, "r²SCAN_gap_with_the_coupling_eV": 1.37, "valence_top_at": "Z", "conduction_bottom_at": "Γ", "valence_spin_splitting_meV": 0, "valence_spin_splitting_coefficient_α_eV_Å": 0, "conduction_spin_splitting_meV": 0, "conduction_spin_splitting_coefficient_α_eV_Å": 0}, "structure": {"origin_choice": 2, "cell": {"a": 4.467, "c": 9.442}, "sites": [["Sr", "2c", 0.25, 0.25, 0.3725], ["Mg", "2a", 0.75, 0.25, 0], ["Sb", "2c", 0.25, 0.25, 0.8121], ["F", "2b", 0.75, 0.25, 0.5]], "relaxed_in": "r²SCAN", "starting_structure": "a calculated one from the Alexandria database"}, "ground_state": {"method": "r²SCAN", "program": "dft", "energy_above_hull_meV_per_atom": 24, "magnetic_order": "none"}, "notes_on_the_results": {"notes": ["Without the coupling, neither edge is a threefold level that lies clear of the other bands, so no split-off energy is given."]}, "run_times": {"this_property": ["r²SCAN+SOC single point with band energies (8 atoms, 75 k-points, with a search for the band edges over many further k-points): 7 s on 16 vCPUs (AMD EPYC)."]}}